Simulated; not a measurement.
{"formula": "SrAg2PbBr6", "space_group": "R-3", "property": "effective masses", "method": {"name": "r²SCAN+rVV10 without spin–orbit coupling or phonons, as the bare bands' conductivity masses, averaged over each edge's carriers at 300 K", "program": "The DFT code and BoltzTraP2 26.3.1", "known_error": "Without spin–orbit coupling, masses in compounds of Tl, Pb, Bi, Po or At can be far off, and in our tests on two lead chalcogenides were about four times the measured ones or more."}, "notes": ["A carrier's mass is the harmonic mean over directions.", "The distance to the next band is the least at one k-point, among the states within 0.1 eV of the edge.", "Spin–orbit coupling on its heavy atoms can change the masses markedly.", "Coordinates of k are in the reciprocal axes of the conventional cell.", "The remaining notes are on the crystal's structure and ground state.", "r²SCAN+rVV10 puts Cu's and Ag's filled d levels too high, so such a compound's gap is typically 1 to 2 eV too narrow, and can close.", "With spin–orbit coupling a gap in r²SCAN+rVV10 is usually too narrow, so it needn't be nearer the real one than the gap without."], "caution": "The crystal's structure or ground state is in some doubt; see the notes after the results.", "structure": {"cell": {"a": 7.232, "c": 21.113}, "sites": [["Ag", "6c", 0, 0, 0.3318], ["Sr", "3a", 0, 0, 0], ["Pb", "3b", 0, 0, 0.5], ["Br", "18f", 0.0051, 0.3519, 0.9206]], "relaxed_in": "r²SCAN+rVV10", "starting_structure": "a calculated one from the Alexandria database"}, "values": {"electron_mass_mₑ": 0.72, "electron_masses_by_direction_mₑ": {"in the ab plane": 0.54, "along c": 2.3}, "electron_density_of_states_mass_mₑ": 1.3, "effective_density_of_conduction_states_at_300_K_per_cm3": 3.6e+19, "conduction_bottom_at": "near k = (0, 0, 1)", "distance_to_the_next_conduction_band_eV": 0.49, "hole_mass_mₑ": 2.6, "hole_masses_by_direction_mₑ": {"in the ab plane": 2.4, "along c": 2.9}, "hole_density_of_states_mass_mₑ": 8.4, "effective_density_of_valence_states_at_300_K_per_cm3": 6.1e+20, "valence_top_at": "near k = (0.55, −0.21, 0.76)", "distance_to_the_next_valence_band_eV": 0.12}, "ground_state": {"method": "r²SCAN+rVV10", "program": "dft", "energy_above_hull_meV_per_atom": 52, "magnetic_order": "none"}, "notes_on_the_results": {"notes": ["The valence band comes within 0.02 eV of its top at a point near k = (0.54, −0.21, 0.78) too.", "The remaining notes are on the crystal's structure and ground state.", "The crystal's relaxation began in space group P1 with 10 atoms in the primitive cell, and ended within 0.03 Å of the higher symmetry of space group R-3.", "Started from a learned potential's guess instead, DFT relaxes the crystal into another form, with space group R3 and 31.29 Å³ per atom, which is 7 meV per atom lower, and which the energy above the hull doesn't count."]}, "run_times": {"this_property": ["r²SCAN+rVV10 single point with band energies, 5 runs (10 atoms, 48 k-points): from 26 s (bands at 92 k-points) to 52 s (bands at 320 k-points) on 16 vCPUs (Intel Xeon), summing to 2.8 min.", "r²SCAN+rVV10 single point with band energies (10 atoms, 48 k-points, bands at 2 k-points): 25 s on 4 vCPUs (Intel Xeon).", "BoltzTraP2, band interpolation and Boltzmann transport (10 atoms, 6 bands, 610 irreducible k-points): 9 s on 4 vCPUs (AMD EPYC).", "Together these used 47 vCPU-minutes."]}}